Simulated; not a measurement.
{"formula": "CeYZn2As2O2", "space_group": "P4mm", "property": "magnetic ground state among collinear orders", "method": {"name": "r²SCAN", "program": "dft", "known_error": "On compounds of Ce, Yb and the actinides in our tests, it told rightly whether a magnet has a net moment or is an antiferromagnet in 29 of 41, and gave moments to 30 of 43 that have no magnetic order. Its competing phases and elements may have used any of our builds. Put on one zero, their energies agreed within 0.13 meV per atom in nine of ten, but about one magnetic run in fifty ended in another state."}, "notes": ["The moments are spins alone, and a site's is that within a sphere whose radius is about 0.4 of its atom's shortest bond.", "r²SCAN leaves the 4f electron of trivalent Ce at the Fermi level, which can make an insulator a metal. A partly filled 4f shell has several states in r²SCAN, and a calculation can end in one that is up to 0.1 eV per atom above the lowest.", "Beside the open 4f shell of trivalent Ce, Eu or Yb, the gap in r²SCAN usually opens at the 4f levels, and was 4 to 8 times too narrow in our tests on five oxides.", "The moment on Ce is the spin alone, without the orbital moment, which opposes the spin and is usually larger."], "caution": "Some of these results are doubtful; see the notes after them.", "structure": {"cell": {"a": 3.995, "c": 8.967}, "sites": [["Ce", "1a", 0, 0, 0], ["Y", "1b", 0.5, 0.5, 0.2547], ["Zn", "2c", 0.5, 0, 0.6297], ["As", "1a", 0, 0, 0.4541], ["As", "1b", 0.5, 0.5, 0.8059], ["O", "2c", 0.5, 0, 0.1384]], "relaxed_in": "r²SCAN", "starting_structure": "a calculated one from the Open Quantum Materials Database"}, "values": {"magnetic_order": "ferromagnetic", "kind_of_order_is_decided_in_this_method": false, "net_moment_μB_per_formula_unit": 1.0, "magnetisation_T": 0.081, "site_moments_μB": {"Ce": 0.91}, "list_of_orders": [{"order": "spins opposed in none of the Ce–Ce pairs at 3.99 Å and all at 8.97 Å", "energy_meV_per_magnetic_atom": -0.2}, {"order": "parallel spins", "energy_meV_per_magnetic_atom": 0}, {"order": "spins opposed in half of the Ce–Ce pairs at 3.99 Å and all at 8.97 Å", "energy_meV_per_magnetic_atom": 0.2}, {"order": "spins opposed in half of the Ce–Ce pairs at 3.99 Å and none at 8.97 Å", "energy_meV_per_magnetic_atom": 0.4}, {"order": "spins opposed in all of the Ce–Ce pairs at 3.99 Å and all at 8.97 Å", "energy_meV_per_magnetic_atom": 2.4}]}, "ground_state": {"method": "r²SCAN", "program": "dft", "energy_above_hull_meV_per_atom": 6}, "notes_on_the_results": {"notes": ["By their coarse meshes of k-points, the list's energies can be several meV off.", "The magnetic order is undecided, since the lowest states are too close to rank with confidence. One of them has opposed spins and no net moment, and the values are for another.", "This is the lowest state found from nine collinear starts. The list's distances and energies, per Ce, are from rougher runs with fewer k-points, on the structure relaxed from parallel spins. With the full k-points, and relaxed only where that promised a gain, the best other state lies 0.2 meV per Ce higher. The list leaves out further states, from +2.6 up.", "In its magnetic order, a distortion shifts atoms by up to 0.03 Å, which is averaged out in the structure that is given. Before that averaging, Ce has 4 O (1 at 2.33, 2 at 2.35 and 1 at 2.37 Å).", "The search for the ground state has two passes, and its times and messages cover both. That descent is used where it ends clearly lower. The competing phases had no such descent, so a magnetic one may have a lower state too, which would raise the crystal against it. Other runs, those with parallel spins too, may have ended in higher fillings of the orbitals with no warning, so the differences between the magnetic orders can be off either way.", "The filling of the orbitals can lower the symmetry, and so split sites and k-points that would be equivalent. The space group, polarity and names of k-points here are those of the structure with any slight distortion averaged out. To within 0.01 Å, the relaxed atoms themselves have the space group Pm."]}}